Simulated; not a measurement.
{"formula": "Sm(IO3)3·2H2O", "space_group": "P-1", "property": "surface energy and band edges", "of": {"face": "(0 0 1)", "termination": "O, with O at 0.10 Å, I at 1.03 Å, O at 2.27 Å, OH2 at 2.42 Å and H at 3.43 Å beneath it as cut"}, "method": {"name": "r²SCAN+rVV10 on a slab", "program": "our DFT code"}, "notes": ["The cut isn't flat, but goes round some atoms.", "The slab is bare and stoichiometric. A learned potential (PET-OMat) chose its cut and starting positions, from which r²SCAN+rVV10 relaxed it, with its middle held.", "The values leave out spin–orbit coupling.", "The remaining notes are on the crystal's structure and ground state.", "Sm is calculated as trivalent, with its 4f electrons held in the core, so their moment and levels are left out. Its PAW file is pslibrary's, regenerated with an added f projector that was set by agreement with VASP.", "Sm's empty 4f level may really lie below the conduction band, and narrow the gap.", "The gap in r²SCAN+rVV10 is usually too narrow, unless a real 4f level lies inside it.", "The ground state's values with spin–orbit coupling are our DFT code's without it, plus the changes that VASP finds in r²SCAN, since our DFT code can't add it with our PAW files that hold 4f electrons in the core."], "caution": "Some of these results are doubtful; see the notes after them.", "values": {"surface_energy_J_per_m2": null, "ionisation_energy_eV": null, "electron_affinity_eV": null}, "structure": {"cell": {"a": 7.064, "b": 7.091, "c": 10.577, "alpha": 93.65, "beta": 104.86, "gamma": 109.51}, "sites": [["Sm", "2i", 0.1215, 0.4122, 0.2905], ["H", "2i", 0.1147, 0.2571, 0.9014], ["H", "2i", 0.1928, 0.0766, 0.8949], ["H", "2i", 0.1831, 0.006, 0.3098], ["H", "2i", 0.2953, 0.0815, 0.2033], ["I", "2i", 0.2838, 0.7319, 0.035], ["I", "2i", 0.2761, 0.3551, 0.6722], ["I", "2i", 0.3097, 0.8557, 0.5708], ["O", "2i", 0.0945, 0.6346, 0.1269], ["O", "2i", 0.0916, 0.8642, 0.629], ["O", "2i", 0.1072, 0.8125, 0.9124], ["O", "2i", 0.1508, 0.7465, 0.3989], ["O", "2i", 0.2281, 0.1218, 0.2656], ["O", "2i", 0.2181, 0.558, 0.7507], ["O", "2i", 0.2359, 0.2235, 0.8953], ["O", "2i", 0.2888, 0.4696, 0.523], ["O", "2i", 0.3991, 0.1194, 0.5458], ["O", "2i", 0.4449, 0.9742, 0.1373], ["O", "2i", 0.4445, 0.5467, 0.2379]], "relaxed_in": "r²SCAN+rVV10", "starting_structure": "a calculated one from the Materials Project", "slab": {"atoms": 114, "thickness_A": 30.3, "surface_cell": {"a": 7.06, "b": 7.09, "gamma": 109.5}}}, "ground_state": {"method": "r²SCAN+rVV10", "program": "our DFT code", "energy_above_hull_meV_per_atom": 0, "magnetic_order_without_4f_moments": "none"}, "notes_on_the_results": {"notes": ["More than 3.5 Å below the face, neighbouring atoms move 0.5 Å against each other as the slab relaxes, so it may no longer be a piece of this crystal. So its figures are unreliable, and none is given as a value.", "The cut breaks 4.2 Sm–O (2.43 Å) bonds per nm², besides 4.2 H–O (1.74 Å) contacts and 4.2 H···O (1.85 Å) hydrogen bonds, for the two new faces together."], "on_the_method": {"known_error": "None applies, since it gives no value."}}, "run_times": {"this_property": ["The learned potential PET-OMat, first guess at the structure, which DFT may not use (38 atoms): 17 s on 4 vCPUs (AMD EPYC).", "The learned potential PET-OMat, screening and relaxations of candidate slabs, 4 runs: from 2.4 min (at most 128 atoms, 1 face) to 19 min (at most 128 atoms, 13 faces) on 16 vCPUs (AMD EPYC), summing to 34 min.", "Our DFT code, r²SCAN+rVV10 relaxation in a fixed cell, 6 runs (cell with vacuum): from 67 s (76 atoms, 6 k-points, 11 steps) to 3.0 min (114 atoms, 9 k-points, 12 steps) on 16 vCPUs (Intel Xeon), summing to 12 min.", "Our DFT code, r²SCAN+rVV10 single point, 11 runs: from 10 s (38 atoms, 24 k-points) to 68 s (114 atoms, 9 k-points, cell with vacuum) on 16 vCPUs (Intel Xeon), summing to 6.8 min.", "Our DFT code, r²SCAN+rVV10 single point with band energies, 4 runs: from 9 s (38 atoms, 18 k-points, bands at 1 k-point) to 2.6 min (114 atoms, 9 k-points, bands at 20 k-points, cell with vacuum) on 16 vCPUs (Intel Xeon), summing to 6.1 min.", "Our DFT code, HSE06 single point with band energies (38 atoms, 18 k-points, bands at 2 k-points): 6.3 min on 16 vCPUs (Intel Xeon).", "Our DFT code, HSE06 single point (76 atoms, 4 k-points, cell with vacuum): 21 min on 32 vCPUs (AMD EPYC).", "Our DFT code, HSE06 single point, unfinished (76 atoms, 4 k-points, cell with vacuum): 6.7 h on 16 vCPUs (Intel Xeon).", "Together these used 136 vCPU-hours.", "These runs were for 3 cuts of its faces together."]}}